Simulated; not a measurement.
{"formula": "Ba2LaTaO6", "space_group": "C2/m", "property": "point defect", "of": {"defect": "Ti on Ta's site"}, "method": {"name": "HSE06 supercell at one k-point, with the atoms held where r²SCAN left them after a search in PBEsol, and corrected for its size", "program": "VASP 6.6.1, with our DFT code for the band gap and the permittivities, and pydefect 0.10.1 for the correction", "known_error": "Only two deep acceptors' levels were checked, which were 0.06 and 0.13 eV deeper than measured; it binds localised holes less deeply than our study in r²SCAN, by up to 2 eV in the widest gaps."}, "notes": ["Charges from +3 to −2 were calculated, in a supercell of 60 atoms whose images lie 10.5 Å apart. There, at one mean-value k-point, away from Γ, VASP relaxed 19 defect structures with PBEsol, and then, with r²SCAN, the best at each charge that the defect held. A relaxation stops, often at its first step in the second functional, once it is predicted to gain under 4 meV more in the first or 8 meV in the second, and that gain is counted. One that runs out of steps may have up to 50 meV left. The size correction (after Kumagai and Oba) uses a static permittivity of 30 to 48 by axis.", "VASP then ran HSE06 on six of the defect's structures and on the perfect cell, with the atoms held. Those are the states that were stable in r²SCAN or might become so, with any other spin that lay lowest in PBEsol but that neither of the two could hold, and the hybrid hasn't tested any other charge. The valence-band top is the perfect cell's highest level, moved by r²SCAN's step from its k-point to the true top, and the gap of 5.1 eV is HSE06's by our DFT code. These values leave out spin–orbit coupling, which hardly changes the ground state's gap.", "This Ti has no valence electron left to give once the defect's charge is −1, so at +1 the further holes are on the host's atoms. Only the nearest neighbours are listed, so longer bonds may be left out.", "In such a compound of Ta, HSE06's gap may be too wide as well as too narrow, and the levels' depths err with it.", "The remaining notes are on the crystal's structure and ground state.", "In a wide-gap oxide of Ti, V, Nb, Ta, Mo or W, the gap in r²SCAN is typically 0 to 15% below the measured edge of absorption, by our tests."], "caution": "Some of these results are doubtful; see the notes after them.", "structure": {"cell": {"a": 10.533, "b": 6.094, "c": 6.169, "beta": 125.14}, "sites": [["Ba", "4i", 0.2479, 0, 0.7412], ["La", "2a", 0, 0, 0], ["Ta", "2d", 0, 0.5, 0.5], ["O", "4i", 0.2738, 0, 0.2023], ["O", "8j", 0.0394, 0.269, 0.3145]], "relaxed_in": "r²SCAN", "starting_structure": "a calculated one from the Materials Project"}, "values": {"host_band_gap_eV": 5.1, "stable_charges": null, "transition_levels": [{"charges": "+1/-1", "above_valence_band_eV": null, "below_conduction_band_eV": null}, {"charges": "-1/-2", "above_valence_band_eV": 4.72, "below_conduction_band_eV": 0.38}]}, "ground_state": {"method": "r²SCAN", "program": "our DFT code", "energy_above_hull_meV_per_atom": 0, "magnetic_order": "none"}, "notes_on_the_results": {"notes": ["The study in r²SCAN has these doubts. At a charge of +1, but for the move of the valence-band top to HSE06's, holes are bound hardly more deeply than in the perfect crystal, if at all, and may lie on the host. So that charge isn't counted. The charge 0 misses being stable by 0.11 eV. But its hole is taken to move with the valence-band top from r²SCAN to HSE06, which adds 0.72 eV, while those at +1 aren't, in much the same structure. So it may be stable, and its energy and levels aren't settled. Whether a charge more positive than 0 is stable isn't known, since that turns on an energy that this method can't give. The hybrid ran only on its structures, so a level beside a charge of +1 isn't settled here either.", "A charge of +2 isn't counted, since its last carriers may belong to the host, and stay near the defect only in so small a cell. But it may be a real state of the defect.", "As the Fermi level rises through the gap, the defect's charge seems to go from +2 to +1, then −1, then −2. (+2/+1) isn't settled, and came out 0.05 eV above the valence-band top and 5.05 eV below the conduction-band bottom. (+1/−1) isn't settled, and came out 1.31 eV above the valence-band top and 3.79 eV below the conduction-band bottom. It takes more than one electron at once (negative U), and there the charge 0 lies 0.32 eV higher. (−1/−2) lies 4.72 eV above the valence-band top and 0.38 eV below the conduction-band bottom.", "Counting from the valence-band top, the study from r²SCAN's energies, in the same gap, has (+1/−1) at 1.23 eV; (−1/−2) at 5.00 eV. Not all of that study's levels are settled.", "At a charge of −1, it has 6 O at 2.00 Å, where Ta had 6 O at 2.00 Å. At a charge of −2, with one unpaired electron and 92% of the atoms' spin on one Ti, it has 6 O at 2.04 to 2.09 Å, where Ta had 6 O at 2.00 Å. At a charge of +1, it has 6 O at 1.85 to 2.13 Å, where Ta had 6 O at 2.00 Å, and one O atom has moved 1.0 Å off its site, and two O have formed a bond of 1.51 Å. At a charge of +2, with one unpaired electron and 40% of the atoms' spin on one O, it has 6 O at 1.83 to 2.14 Å, where Ta had 6 O at 2.00 Å, and one O atom has moved 1.0 Å off its site, and two O have formed a bond of 1.48 Å.", "At a charge of +2, HSE06 leaves a force of 2.1 eV/Å, net of any in the perfect cell, on an atom, so that state might gain up to some tenths of an eV by relaxing.", "Where Ti has a partly filled d or f shell, its levels are less sure, since its structures and spins come from semilocal functionals, and a hybrid too can misplace such a shell. That near the valence-band top, and at so high a charge, (+2/+1) may not lie in the gap at all, given the error of the correction for the cell's size."]}, "run_times": {"this_property": ["Our DFT code, r²SCAN single point (10 atoms, 60 k-points): 7 s on 4 vCPUs (AMD EPYC).", "Our DFT code, HSE06 single point with band energies (10 atoms, 3×3×3 k-mesh, bands at 8 k-points): 31 s on 16 vCPUs (AMD EPYC).", "Our DFT code, r²SCAN single point with band energies (10 atoms, 5×5×5 k-mesh, bands at 4 k-points): 15 s on 4 vCPUs (Intel Xeon).", "Our DFT code, r²SCAN DFPT Γ-point phonons, permittivity and Born charges with their ground state (10 atoms, 60 k-points, further k-points of its own for the field's response): 18 s on 16 vCPUs (AMD EPYC).", "pydefect, finite-size charge corrections, 28 runs: 2 to 3 s each on 4 vCPUs, summing to 63 s.", "Its runs, timed or not, include those on the perfect crystal, and the semilocal search for the defect's structures."]}}